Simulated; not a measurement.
{"formula": "AuScS2", "space_group": "C2/m", "property": "relaxed structure and formation energy", "method": {"name": "r²SCAN", "program": "dft", "known_error": "On compounds other than oxides and halides in our tests, it missed measured formation enthalpies by 0.06 eV per atom and volumes by 1.6% on average. Its competing phases and elements may have used any of our builds. Put on one zero, their energies agreed within 0.13 meV per atom in nine of ten, but about one magnetic run in fifty ended in another state."}, "notes": ["A learned potential took the relaxation's first steps, and DFT finished it. No distortion of lower symmetry was looked for, except any that an order of spins or orbitals brings, so the crystal may be unstable against one.", "The values with spin–orbit coupling rest on a further run, with no atom moved. All the others leave it out.", "The hull is built from a list of measured and predicted phases of these elements, in the same method. Most of those were relaxed by a learned potential and then loosely by DFT, which in a few left the potential's cell as it was.", "In our tests the cohesive energies of 22 transition metals missed by 0.4 eV per atom on average, and a compound carries its elements' errors in proportion.", "The formation energy is relative to fcc Au, hcp Sc (ferromagnetic in r²SCAN, unlike the real metal; the moments lower that metal by about 40 meV per Sc atom) and orthorhombic S₈.", "The gap in r²SCAN is typically 20 to 30% too narrow, by our tests."], "structure": {"cell": {"a": 7.261, "b": 14.682, "c": 3.653, "beta": 113.3}, "sites": [["Au", "4i", 0.2349, 0, 0.2554], ["Sc", "4g", 0, 0.2889, 0], ["S", "8j", 0.2495, 0.3438, 0.7021]], "relaxed_in": "r²SCAN", "before_relaxation": {"source": "a calculated one from the Alexandria database", "space_group": "C2/m", "cell": {"a": 7.383, "b": 14.738, "c": 3.687, "beta": 114.37}, "sites": [["Au", "4i", 0.2362, 0, 0.2507], ["Sc", "4g", 0, 0.289, 0], ["S", "8j", 0.2477, 0.3429, 0.7098]]}}, "values": {"formation_energy_eV_per_atom": -1.31, "energy_above_hull_meV_per_atom": 105, "cohesive_energy_eV_per_atom": 4.65, "band_gap_eV": 1.25, "gap_is_direct": false, "least_direct_gap_eV": 1.38, "density_g_per_cm3": 5.68, "volume_Å3_per_atom": 22.35, "magnetic_order": "none", "formation_energy_with_spin_orbit_eV_per_atom": -1.3, "band_gap_with_spin_orbit_eV": 1.18, "least_direct_gap_with_spin_orbit_eV": 1.33, "dimensions_of_bonding": 3, "is_polar": false, "nearest_neighbours_Å": {"Au–S": 2.3, "Sc–S": 2.58}, "neighbours": {"Au": "2 S at 2.30 Å (172° apart)", "Sc": "6 S (2 at 2.58, 2 at 2.59 and 2 at 2.61 Å) and 2 Sc at 3.65 Å [ScS₆ trigonal prism]", "S": "1 Au at 2.30 Å and 3 Sc (1 at 2.58, 1 at 2.59 and 1 at 2.61 Å)"}, "shortest_distances_of_other_pairs_Å": {"Au–Au": 3.18, "Au–Sc": 3.95}, "lowest_mixture_of_other_formulas": [{"formula": "Sc2S3", "space_group": "Fddd", "share_of_atoms": 0.625, "formation_energy_eV_per_atom": -2.197, "structure_is_from": "the Materials Project"}, {"formula": "Au2S", "space_group": "Pn-3m", "share_of_atoms": 0.375, "formation_energy_eV_per_atom": -0.112, "structure_is_from": "the Materials Project"}], "energy_above_that_mixture_meV_per_atom": 105}, "notes_on_the_results": {"notes": ["Through its 6 S, Sc shares edges with 6 Sc. That count leaves out Au.", "Another structure of this formula, one built by analogy with a form of AgScS₂, in space group R3m, lies 57 meV per atom above the crystal.", "No moments survive from a start with parallel spins.", "The band gap is indirect, from the zone-boundary point k = (0, 1, 0) to a point near k = (0.37, 1, −0.43). The least direct gap lies at the zone-boundary point k = (0, 1, 0). Here k is in the reciprocal axes of the conventional cell."]}, "run_times": {"relaxation_and_ground_state": ["The learned potential PET-MAD, first guess at the structure, which DFT may not use (8 atoms): 14 s on 4 vCPUs (AMD EPYC).", "r²SCAN single point, 3 runs (8 atoms): from 6 s (45 k-points) to 22 s (250 k-points) on 4 vCPUs (Intel Xeon), summing to 37 s.", "r²SCAN relaxation (8 atoms, 54 k-points, 7 steps): 17 s on 4 vCPUs (Intel Xeon).", "r²SCAN single point with band energies, 3 runs (8 atoms, 63 k-points): from 10 s (bands at 30 k-points) to 23 s (bands at 114 k-points) on 4 vCPUs (Intel Xeon), summing to 44 s.", "r²SCAN+SOC single point with band energies (8 atoms, 45 k-points, bands at 11 k-points): 8 s on 16 vCPUs (AMD EPYC).", "Together these used 9.6 vCPU-minutes."]}}